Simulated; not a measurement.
{"formula": "MnCuAu2", "space_group": "I4/mmm", "property": "magnetic ground state among collinear orders", "method": {"name": "r²SCAN", "program": "dft", "known_error": "On metals of V to Ni other than oxides and halides in our tests, it told rightly whether a magnet has a net moment or is an antiferromagnet in 82 of 96, made strong magnets' net moments 14% too large on average, and gave moments to 13 of 22 that have no magnetic order. Its competing phases and elements may have used any of our builds. Put on one zero, their energies agreed within 0.13 meV per atom in nine of ten, but about one magnetic run in fifty ended in another state."}, "notes": ["The moments are spins alone, and a site's is that within a sphere whose radius is about 0.4 of its atom's shortest bond.", "The values with spin–orbit coupling rest on a further run, with no atom moved and the spins started along c. All the others leave it out.", "Plain r²SCAN's moments in the antiferromagnetic metals that we tested were about right where the measured ones are large, but 1 to 2 μB too high where those are about 2 μB or less. Plain r²SCAN also gives moments, small or large, to many metals that have no magnetic order."], "caution": "Some of these results are doubtful; see the notes after them.", "values": {"magnetic_order": "antiferromagnetic", "kind_of_order_is_decided_in_this_method": true, "net_moment_μB_per_formula_unit": 0.0, "site_moments_μB": {"Mn": [4.2, -4.2], "Au": [0.03, -0.03]}, "with_spin_orbit": {"sizes_of_spin_moments_μB": {"Mn": 4.18}}, "without_it_on_the_same_k_points": {"sizes_of_spin_moments_μB": {"Mn": 4.19}}, "list_of_orders": [{"order": "the ground state's order (spins opposed in half of the Mn–Mn pairs at 4.20 Å, half at 4.60 Å and all at 7.04 Å)", "energy_meV_per_magnetic_atom": -9.3}, {"order": "spins opposed in none of the Mn–Mn pairs at 4.20 Å, half at 4.60 Å and all at 7.04 Å", "energy_meV_per_magnetic_atom": -4.6}, {"order": "parallel spins", "energy_meV_per_magnetic_atom": 0}, {"order": "spins opposed in all of the Mn–Mn pairs at 4.20 Å, half at 4.60 Å and all at 7.04 Å", "energy_meV_per_magnetic_atom": 1.4}]}, "structure": {"cell": {"a": 4.164, "c": 7.151}, "sites": [["Mn", "2a", 0, 0, 0], ["Cu", "2b", 0, 0, 0.5], ["Au", "4d", 0, 0.5, 0.25]], "relaxed_in": "r²SCAN", "starting_structure": "a calculated one from the Alexandria database"}, "ground_state": {"method": "r²SCAN", "program": "dft", "energy_above_hull_meV_per_atom": 34}, "notes_on_the_results": {"notes": ["By their coarse meshes of k-points, the list's energies can be several meV off.", "Spins are opposed in half of the Mn–Mn pairs at 4.16 Å and in half at 4.63 Å. The spins form alternating (101) layers, 3.6 Å apart.", "This is the lowest state found from seven collinear starts. The list's distances and energies, per Mn, are from rougher runs with fewer k-points, on the structure relaxed from parallel spins. With the two compared states relaxed and with the full k-points, this state lies 12.2 meV per Mn below parallel spins. The list leaves out further states, from +19.2 up.", "By our own fit to the orders' energies, the couplings compete. So a non-collinear order, which this search leaves out, may be lower.", "In its magnetic order, a distortion strains the crystal by up to 0.4%, which is averaged out in the structure that is given."]}}